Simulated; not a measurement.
{"formula": "CaCrF4", "space_group": "I4/mcm", "property": "infrared spectrum", "method": {"name": "r²SCAN+U (U = 1 eV on Cr), from the harmonic vibrations at Γ and the Born charges, with those charges from Berry phases, and with the electronic permittivity in HSE06", "program": "dft", "known_error": "In our tests of r²SCAN on 200 measured infrared and Raman lines of 41 crystals, half of the frequencies were within 1.6% and nine in ten within 7%, soft ones worst, but no intensity was compared with a measurement; none of those tests was on a magnet."}, "notes": ["In our tests HSE06's electronic permittivity was 5% below the measured one in MnO, and 7 to 25% below PBEsol+U's in four oxides.", "By symmetry, the optical modes are 2A1g + B1g + 2B2g + 4Eg, seen in Raman spectra alone; 3A2u + 5Eu, seen in infrared spectra alone; and A1u + 2A2g + 3B1u + B2u, seen in neither.", "Only a few kinds of bond are examined in naming a mode's motion, so it may also stretch others.", "The lines are at their harmonic, transverse frequencies. Stability away from Γ wasn't calculated. Intensities are areas, averaged over directions and for a mole of the formula as it's written. A relative one has the largest as 100, and is null where symmetry forbids the line. Brackets give the direction of the field that is absorbed. Only the main shares of the kinetic energy are given.", "The remaining notes are on the crystal's structure and ground state.", "In our tests on five chlorides and bromides, the gap in r²SCAN with a U was up to 1.5 eV too narrow. We have tested no fluoride, whose gap may be several eV too narrow.", "r²SCAN+U can choose the wrong magnetic order, or give one to a crystal that really has none."], "caution": "The crystal's structure or ground state is in some doubt; see the notes after the results.", "structure": {"cell": {"a": 5.421, "c": 10.592}, "sites": [["Ca", "4a", 0, 0, 0.25], ["Cr", "4d", 0, 0.5, 0], ["F", "16l", 0.185, 0.685, 0.13]], "relaxed_in": "r²SCAN+U (U = 1 eV on Cr)", "starting_structure": "a calculated one from the Alexandria database"}, "values": {"infrared_active_lines": 8, "strongest_line_cm-1": 308, "its_intensity_km_per_mol": 418, "total_intensity_km_per_mol": 1554, "highest_polar_longitudinal_frequency_cm-1": 582, "lines": [{"frequency_cm-1": 106, "symmetry": "B1u", "relative_intensity": null, "raman_active": false, "kinetic_energy": "F 60%, Cr 40%", "motion": "shifts CrF₄ groups"}, {"frequency_cm-1": 116, "symmetry": "Eg", "relative_intensity": null, "raman_active": true, "kinetic_energy": "F 99%", "motion": "turns CrF₄ groups"}, {"frequency_cm-1": 128, "symmetry": "Eu (⊥ c)", "relative_intensity": 21, "raman_active": false, "kinetic_energy": "Cr 76%, F 23%"}, {"frequency_cm-1": 171, "symmetry": "A2u (∥ c)", "relative_intensity": 13, "raman_active": false, "kinetic_energy": "F 88%", "motion": "bends CrF₄ groups"}, {"frequency_cm-1": 181, "symmetry": "A2g", "relative_intensity": null, "raman_active": false, "kinetic_energy": "Ca 87%"}, {"frequency_cm-1": 188, "symmetry": "B1g", "relative_intensity": null, "raman_active": true, "kinetic_energy": "F 100%", "motion": "turns CrF₄ groups"}, {"frequency_cm-1": 196, "symmetry": "Eu (⊥ c)", "relative_intensity": 28, "raman_active": false, "kinetic_energy": "Ca 54%, F 25%, Cr 21%"}, {"frequency_cm-1": 206, "symmetry": "B2u", "relative_intensity": null, "raman_active": false, "kinetic_energy": "F 100%", "motion": "bends CrF₄ groups"}, {"frequency_cm-1": 217, "symmetry": "A1g", "relative_intensity": null, "raman_active": true, "kinetic_energy": "F 100%", "motion": "bends CrF₄ groups"}, {"frequency_cm-1": 229, "symmetry": "Eu (⊥ c)", "relative_intensity": 18, "raman_active": false, "kinetic_energy": "F 71%, Cr 28%", "motion": "bends CrF₄ groups"}, {"frequency_cm-1": 237, "symmetry": "B2g", "relative_intensity": null, "raman_active": true, "kinetic_energy": "F 100%", "motion": "bends CrF₄ groups"}, {"frequency_cm-1": 249, "symmetry": "Eg", "relative_intensity": null, "raman_active": true, "kinetic_energy": "F 97%", "motion": "turns CrF₄ groups"}, {"frequency_cm-1": 264, "symmetry": "Eg", "relative_intensity": null, "raman_active": true, "kinetic_energy": "Ca 96%"}, {"frequency_cm-1": 279, "symmetry": "B1u", "relative_intensity": null, "raman_active": false, "kinetic_energy": "F 76%, Cr 24%", "motion": "bends CrF₄ groups"}, {"frequency_cm-1": 282, "symmetry": "A2u (∥ c)", "relative_intensity": 47, "raman_active": false, "kinetic_energy": "Ca 74%, F 17%"}, {"frequency_cm-1": 304, "symmetry": "A2g", "relative_intensity": null, "raman_active": false, "kinetic_energy": "F 87%", "motion": "turns CrF₄ groups"}, {"frequency_cm-1": 308, "symmetry": "Eu (⊥ c)", "relative_intensity": 100, "raman_active": false, "kinetic_energy": "F 76%, Ca 20%"}, {"frequency_cm-1": 346, "symmetry": "A1u", "relative_intensity": null, "raman_active": false, "kinetic_energy": "F 100%", "motion": "bends CrF₄ groups"}, {"frequency_cm-1": 420, "symmetry": "Eg", "relative_intensity": null, "raman_active": true, "kinetic_energy": "F 100%", "motion": "stretches Cr–F antisymmetrically"}, {"frequency_cm-1": 459, "symmetry": "B1u", "relative_intensity": null, "raman_active": false, "kinetic_energy": "F 64%, Cr 36%", "motion": "stretches Cr–F antisymmetrically"}, {"frequency_cm-1": 464, "symmetry": "A2u (∥ c)", "relative_intensity": 76, "raman_active": false, "kinetic_energy": "F 50%, Cr 49%", "motion": "stretches Cr–F antisymmetrically"}, {"frequency_cm-1": 465, "symmetry": "Eu (⊥ c)", "relative_intensity": 68, "raman_active": false, "kinetic_energy": "F 60%, Cr 40%", "motion": "stretches Cr–F antisymmetrically"}, {"frequency_cm-1": 480, "symmetry": "A1g", "relative_intensity": null, "raman_active": true, "kinetic_energy": "F 100%", "motion": "stretches Cr–F symmetrically"}, {"frequency_cm-1": 486, "symmetry": "B2g", "relative_intensity": null, "raman_active": true, "kinetic_energy": "F 100%", "motion": "stretches Cr–F symmetrically"}]}, "ground_state": {"method": "r²SCAN+U", "program": "dft", "energy_above_hull_meV_per_atom": 0, "magnetic_order": "ferromagnetic", "kind_of_order_is_decided_in_this_method": false}, "notes_on_the_results": {"notes": ["The Born charges, as means over directions and each element's atoms, are 2.43 for Ca, 2.15 for Cr and −1.15 for F. A line's dipole needn't follow from the mean Born charges, since their principal values run from 1.61 to 2.43 for Cr and from −1.52 to −0.90 for F.", "The remaining notes are on the crystal's structure and ground state.", "The lowest calculated mixture of competing phases rests on the fitted energy of Cr, with which that metal's compounds are usually off by 0.1 eV for each of its atoms, and seldom by over 0.3. Alloys and other metal-rich compounds of Cr are left out in r²SCAN+U, and one of them might lower the mixture.", "The magnetic order is undecided, since the lowest states are too close to rank with confidence.", "The gap depends on the order: in r²SCAN+U and on the same k-points, another state, with opposed spins and no net moment, has a gap that is 0.17 eV wider."]}, "run_times": {"this_property": ["r²SCAN+U finite-difference Γ-point phonons with their ground state (12 atoms, 75 k-points, spin-polarised): 36 s on 16 vCPUs (AMD EPYC).", "r²SCAN+U single point with Berry-phase polarisation, 7 runs (12 atoms, 5×5×5 k-mesh, spin-polarised): 13 to 33 s each on 4 vCPUs (AMD EPYC), summing to 2.9 min.", "r²SCAN+U single point with Berry-phase polarisation, 2 runs (12 atoms, 5×5×5 k-mesh, spin-polarised): 14 to 15 s each on 16 vCPUs (AMD EPYC).", "HSE06 single point (12 atoms, 16 k-points, spin-polarised): 24 s on 16 vCPUs (AMD EPYC).", "HSE06 DFPT permittivity and Born charges with their ground state (12 atoms, 16 k-points, further k-points of its own for the field's response, spin-polarised): 79 s on 16 vCPUs (AMD EPYC).", "Together these used 56 vCPU-minutes."]}}